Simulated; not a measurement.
{"formula": "CaNi2P2", "space_group": "I4/mmm", "property": "orbital make-up of the electronic states", "method": {"name": "r²SCAN, with Löwdin's projections of the states", "program": "our DFT code", "known_error": "In our tests on 61 crystals, our DFT code and VASP agreed within 0.05 eV on a centre and 1 point on a share nine times in ten, but another choice of orbitals often changes a share by 10 to 60% of itself, and typically moves a centre by 0.1 eV, or by 0.3 for an early metal's d and 0.7 for a metal's p."}, "notes": ["Our DFT code projects the states on free atoms' orbitals, made orthogonal by Löwdin's method, and our own script averages over energy, so counts and shares are approximate.", "A shell's centre is the mean energy of the middle 80% of its filled states, over all its element's atoms, and its marks are the means around their 10% and 90% points. Its count includes its share of the bonds, so a formally empty shell has one too.", "Energies are from the Fermi level, and states are counted down to −12 eV, or −17 for P 3p. A shell may have gaps between its marks, so its centre is a mean and needn't be a level. Weight in a distant band can pull a mark far out, and the centre too.", "Densities of states are of both spins, and are converged to about 5%, except beside narrow peaks and in dips. Those at the Fermi level are averaged over about 0.1 eV, so beside a steep edge they take in its tail.", "The rest of the states lies in shells that aren't named, such as most elements' outer s, or in no orbital, as between the atoms. Most metals' empty p shells aren't projected on, so their neighbours' counts and shares take in part of that weight.", "The empty d shell of Ca is projected on for the shares, and not for the counts.", "The d shell of Ca is wide enough to take in part of the neighbours' states, so its weight at the Fermi level can be too high."], "structure": {"cell": {"a": 3.891, "c": 9.311}, "sites": [["Ca", "2a", 0, 0, 0], ["Ni", "4d", 0, 0.5, 0.25], ["P", "4e", 0, 0, 0.3751]], "relaxed_in": "r²SCAN", "starting_structure": "a calculated one from the Materials Project"}, "values": {"filled_shells": {"Ni 3d": {"electrons_per_atom": 8.9, "centre_eV": -2.33, "lower_mark_eV": -4.4, "upper_mark_eV": -0.7}, "P 3p": {"electrons_per_atom": 4.0, "centre_eV": -4.8, "lower_mark_eV": -7.3, "upper_mark_eV": -1.4}}, "states_at_the_fermi_level_per_eV_per_atom": 0.41, "mean_states_per_eV_per_atom_in_ranges_from_the_fermi_level": {"−1.5 to 0 eV": 0.7, "−0.3 to 0 eV": 0.5, "0 to 0.3 eV": 0.39, "0 to 1.5 eV": 0.27}, "shares_at_the_fermi_level_percent": {"Ni 3d": 54, "P 3p": 26, "Ca 3d": 11, "the rest": 9}, "states_at_the_fermi_level_per_eV_per_atom_of_its_element": {"Ca 3d": 0.23, "Ni 3d": 0.55, "P 3p": 0.26}}, "ground_state": {"method": "r²SCAN", "program": "our DFT code", "energy_above_hull_meV_per_atom": 0, "magnetic_order": "none"}, "notes_on_the_results": {"notes": ["Within 1.5 eV of the Fermi level the density of states, per eV and atom and averaged over about 0.1 eV, is highest (1.11) at −0.60 eV. It stays above half of that from −0.93 to −0.23 eV. Within 1.5 eV of the Fermi level it is lowest (0.18) at +1.10 eV."]}, "run_times": {"this_property": ["Our DFT code, r²SCAN single point with density of states, 2 runs (5 atoms, 10×10×10 k-mesh, 18×18×18 k-mesh for the density of states): 14 to 19 s each on 4 vCPUs (AMD EPYC).", "Of these, the runs added for the analysis of the shells used 76 vCPU-seconds.", "Of these, the runs added for the analysis of the Fermi level used 56 vCPU-seconds."]}}